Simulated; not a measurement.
{"material": "amorphous SiO₂/largely crystalline HfO₂ with an oxide layer of 75% B and 25% Sn", "family": "dipole layers between amorphous silica and largely crystalline hafnia", "design": {"dopant": "Sn", "codopant": "B", "share": 75}, "added_cations_1e14_per_cm2": {"B": 5.44, "Sn": 1.81}, "method": "Learned potentials made this structure. NEP89 quenched the two films, and PET-MAD relaxed them, and then, with every mass set to 25 u, melted the middle of the stack at 5000 K, held it at 3200 K for 4.5 ps, cooled it to 1400 K in 9 ps and then to 100 K, and relaxed it. r²SCAN at 500 eV (PAW, Γ point, dipole correction) then relaxed it for up to 12 steps, towards 0.12 eV/Å. Atoms tagged 0 stayed where the potentials put them, and those tagged 2 moved as one body. The undoped stacks' and crystalline oxides' values were calculated beforehand in the DFT code, with the same PAW files. A threshold shift is the vacuum step of a blank, which is the same stack with a layer of HfO₂, less this stack's.", "check_against_measurements": "This method missed its check: for six elements, differences between mean shifts were 0.32 V off, where 0.25 was allowed and predicting no change gives 0.44. That supports a large change's direction, and not its size. The other quantities are unchecked. No measured shift was compared for B. No measured shift was compared for Sn.", "limits": "There is no silicon channel, gate metal or fixed charge, and the layer was put at the interface by hand. The potentials have no explicit long-range electrostatics. PET-MAD's energies favour large dipoles more than r²SCAN's do, so it probably exaggerates differences between layers. The slab's free faces can set its gap. The melt's height is fixed by an assumed volume for each oxide, which the added thickness mostly repeats.", "note": "This is one small glass. Its step scatters from glass to glass by 0.6 to 1.2 V, depending on the layer, so only the mean of many is a prediction. A state's shares are as the DFT code divides it among the atoms, and another division would give other shares.", "zero_of_the_shifts": "The blank only adds HfO₂ to HfO₂, which should shift nothing, yet its vacuum step lies 0.26 ± 0.05 V from that of the stack with no layer, for an unknown cause. So the zero of these shifts is unsure by about that much, and those from the blank were mostly more negative than the measured ones. This layer's mean shift is negative from the blank and positive from the stack with no layer, so the calculation doesn't show which way it moves a threshold.", "threshold_shift_of_all_cells_V": {"mean": -0.013, "standard_error": 0.08, "cells": 111, "mean_from_the_stack_with_no_layer": 0.24}, "r2SCAN": {"vacuum_step_hafnia_less_silica_eV": 0.157, "slab_gap_eV": 1.951, "highest_filled_state_shares": {"Si": 0.0, "O": 0.95, "Hf": 0.05, "B": 0.0, "Sn": 0.0}, "lowest_empty_state_shares": {"Si": 0.04, "O": 0.51, "Hf": 0.05, "B": 0.0, "Sn": 0.4}, "threshold_shift_V": -1.637, "largest_force_left_eV_per_angstrom": 0.524, "dopants": {"B": {"effective_coordination_number": 3.1, "oxygen_bond_angstrom": 1.389, "share_of_its_oxygens_on_Si": 0.47, "share_of_its_oxygens_on_Hf": 0.53}, "Sn": {"effective_coordination_number": 5.35, "oxygen_bond_angstrom": 2.048, "share_of_its_oxygens_on_Si": 0.27, "share_of_its_oxygens_on_Hf": 0.82}}, "Si_O_Si_bridges": 40, "oxygens_on_one_Si": 17, "O_O_bonds": 0}, "structure_from_the_learned_potentials": {"cell_angstrom": [10.5, 10.5, 29.0], "elements": "Si O Si O O O O O O Si O O Si O O O Si O O O Si O O O Si O O O O O Si O Si Si Si Si Si Si O O O O O Si Si O O O Si O O Si O Si Si O O Si O Si O O O O Si O O O O O Si O O Hf O O O O O O O O Hf Hf O Hf O O Hf O O O O O O O O O Hf Hf Hf Hf Hf Hf Hf O Hf O O O O O Hf Hf Hf Hf O O O Hf O O O Hf O O O Hf O O O O O Hf Hf O O O O Hf O Hf O O B Sn O O O B O B B O O O Sn O B O O B O O O", "tags": "001010011000010001111111000001010000111000110110110101100110010001101110211221221112112121212112221212111221111211212211222211222212122112121221111111111111111111111", "positions_angstrom": [[4.132, 8.754, 6.023], [2.688, 8.373, 5.321], [1.558, 1.104, 12.001], [7.721, 10.191, 6.384], [10.469, 6.805, 11.2], [3.812, 10.216, 6.631], [1.936, 1.716, 6.141], [3.71, 4.147, 10.326], [2.328, 7.807, 12.124], [5.612, 3.394, 6.735], [0.353, 2.418, 8.231], [10.269, 0.332, 6.737], [8.254, 7.881, 8.558], [9.249, 3.024, 10.385], [8.756, 3.938, 7.993], [3.432, 5.638, 8.441], [9.342, 2.672, 8.825], [2.328, 1.348, 13.381], [6.486, 7.319, 14.834], [6.172, 4.221, 10.835], [2.67, 9.041, 11.113], [5.519, 6.314, 12.521], [10.462, 4.422, 12.431], [1.916, 5.849, 10.187], [0.407, 1.832, 6.693], [3.043, 1.366, 8.411], [9.001, 9.326, 8.541], [4.945, 4.82, 6.312], [0.233, 7.231, 5.642], [3.752, 10.222, 10.692], [9.237, 6.753, 6.081], [3.087, 8.15, 9.809], [8.638, 3.799, 6.366], [2.546, 6.866, 9.066], [3.883, 5.871, 6.886], [1.753, 7.31, 6.168], [1.364, 6.42, 12.115], [6.451, 5.024, 12.212], [4.934, 1.906, 10.194], [9.83, 2.774, 5.866], [2.514, 5.866, 5.991], [5.71, 3.415, 8.339], [9.965, 3.319, 15.049], [3.52, 0.796, 14.358], [7.04, 8.724, 6.165], [6.192, 4.055, 13.496], [5.801, 3.917, 15.908], [8.46, 1.379, 8.347], [5.13, 3.475, 9.883], [0.086, 1.698, 12.114], [4.424, 7.41, 6.911], [8.878, 6.852, 11.555], [5.634, 8.903, 5.361], [5.278, 7.387, 13.756], [9.764, 3.08, 11.932], [9.16, 6.843, 7.704], [8.917, 5.226, 5.653], [3.515, 1.17, 9.987], [8.164, 7.425, 10.144], [3.354, 1.25, 6.842], [6.888, 8.104, 7.687], [8.021, 5.444, 11.929], [7.098, 3.296, 6.07], [4.581, 2.198, 6.331], [8.854, 0.055, 7.497], [3.958, 7.225, 14.67], [4.831, 0.593, 13.393], [1.863, 7.658, 7.788], [8.876, 7.307, 13.129], [5.273, 8.82, 12.973], [7.736, 0.283, 15.007], [8.114, 7.74, 5.418], [9.154, 1.468, 23.625], [7.143, 8.172, 16.472], [0.18, 6.701, 18.804], [6.345, 1.465, 23.675], [9.155, 4.97, 23.622], [0.071, 10.036, 18.427], [1.415, 3.216, 21.863], [3.911, 8.466, 23.626], [8.274, 8.508, 20.029], [3.821, 2.978, 18.048], [8.894, 6.726, 19.492], [10.45, 10.214, 23.251], [3.918, 1.742, 15.563], [1.016, 6.209, 17.137], [3.906, 1.472, 23.621], [1.317, 7.908, 15.974], [7.783, 1.467, 22.152], [7.88, 1.355, 20.118], [3.946, 6.715, 21.666], [8.918, 4.239, 17.659], [9.161, 8.468, 23.625], [5.013, 0.364, 18.273], [2.992, 9.861, 14.866], [3.902, 4.97, 23.626], [6.344, 4.966, 23.676], [3.94, 3.223, 21.666], [5.245, 2.074, 17.022], [5.2, 6.716, 23.252], [3.257, 8.392, 16.14], [2.534, 4.968, 22.15], [8.622, 3.094, 19.4], [6.913, 4.85, 17.437], [3.975, 6.742, 19.383], [6.666, 3.217, 21.862], [10.452, 6.717, 23.247], [9.078, 1.169, 14.735], [6.686, 1.051, 15.919], [5.5, 5.875, 18.472], [5.014, 8.719, 19.182], [9.192, 3.215, 21.668], [9.495, 5.376, 14.099], [2.269, 3.299, 19.111], [7.782, 4.967, 22.151], [3.465, 10.14, 19.507], [9.194, 10.215, 21.668], [1.096, 4.967, 23.673], [7.982, 4.997, 20.016], [8.706, 10.374, 19.064], [1.095, 1.466, 23.679], [6.352, 8.468, 23.677], [6.669, 10.216, 21.859], [5.195, 3.217, 23.249], [2.962, 6.877, 17.642], [1.369, 4.203, 17.285], [6.67, 6.718, 21.865], [5.202, 10.215, 23.25], [1.419, 10.217, 21.863], [3.945, 10.213, 21.668], [1.143, 1.258, 17.062], [9.195, 6.718, 21.665], [2.585, 1.427, 20.01], [2.538, 8.468, 22.152], [2.531, 1.467, 22.152], [7.906, 6.798, 17.68], [2.748, 5.068, 19.95], [1.421, 6.718, 21.857], [0.794, 6.487, 13.647], [10.446, 3.215, 23.252], [5.243, 8.865, 16.824], [7.787, 8.467, 22.153], [1.102, 8.465, 23.674], [2.705, 8.379, 20.096], [5.721, 10.075, 13.322], [10.35, 2.803, 17.064], [8.914, 1.569, 17.871], [8.634, 2.888, 13.129], [7.088, 9.612, 18.058], [1.135, 0.067, 17.735], [6.653, 3.131, 18.326], [2.79, 4.939, 10.898], [9.223, 2.431, 14.306], [1.416, 10.031, 11.522], [2.494, 5.142, 12.192], [10.011, 6.097, 15.803], [0.23, 8.516, 14.261], [2.306, 1.88, 10.79], [6.538, 4.278, 14.8], [2.377, 9.882, 17.773], [8.405, 9.432, 15.665], [5.627, 9.54, 18.138], [7.685, 4.942, 15.143], [0.163, 2.984, 19.211], [7.045, 10.269, 13.612]]}, "structure_after_r2SCAN": {"cell_angstrom": [10.5, 10.5, 29.0], "elements": "Si O Si O O O O O O Si O O Si O O O Si O O O Si O O O Si O O O O O Si O Si Si Si Si Si Si O O O O O Si Si O O O Si O O Si O Si Si O O Si O Si O O O O Si O O O O O Si O O Hf O O O O O O O O Hf Hf O Hf O O Hf O O O O O O O O O Hf Hf Hf Hf Hf Hf Hf O Hf O O O O O Hf Hf Hf Hf O O O Hf O O O Hf O O O Hf O O O O O Hf Hf O O O O Hf O Hf O O B Sn O O O B O B B O O O Sn O B O O B O O O", "tags": "001010011000010001111111000001010000111000110110110101100110010001101110211221221112112121212112221212111221111211212211222211222212122112121221111111111111111111111", "positions_angstrom": [[4.132, 8.754, 6.023], [2.688, 8.373, 5.321], [1.478, 1.028, 11.917], [7.721, 10.191, 6.384], [10.372, 6.713, 11.099], [3.812, 10.216, 6.631], [1.936, 1.716, 6.141], [3.779, 4.227, 10.408], [2.226, 7.748, 12.094], [5.612, 3.394, 6.735], [0.353, 2.418, 8.231], [10.269, 0.332, 6.737], [8.254, 7.881, 8.558], [9.091, 2.988, 10.352], [8.756, 3.938, 7.993], [3.432, 5.638, 8.441], [9.342, 2.672, 8.825], [2.142, 1.376, 13.323], [6.328, 7.264, 14.505], [6.306, 4.334, 10.719], [2.724, 9.001, 11.136], [5.346, 6.336, 12.262], [10.399, 4.143, 12.332], [1.899, 5.847, 10.193], [0.407, 1.832, 6.693], [3.043, 1.366, 8.411], [9.001, 9.326, 8.541], [4.945, 4.82, 6.312], [0.233, 7.231, 5.642], [3.742, 10.231, 10.648], [9.237, 6.753, 6.081], [3.155, 8.098, 9.843], [8.638, 3.799, 6.366], [2.546, 6.866, 9.066], [3.883, 5.871, 6.886], [1.753, 7.31, 6.168], [1.281, 6.4, 11.996], [6.391, 5.117, 12.132], [4.898, 1.976, 10.244], [9.83, 2.774, 5.866], [2.514, 5.866, 5.991], [5.71, 3.415, 8.339], [9.849, 2.978, 14.893], [3.378, 0.755, 14.192], [7.04, 8.724, 6.165], [6.01, 4.069, 13.31], [5.683, 3.708, 15.712], [8.46, 1.379, 8.347], [5.168, 3.527, 9.89], [-0.073, 1.453, 11.949], [4.424, 7.41, 6.911], [8.858, 7.035, 11.501], [5.634, 8.903, 5.361], [5.026, 7.345, 13.535], [9.654, 2.843, 11.83], [9.16, 6.843, 7.704], [8.917, 5.226, 5.653], [3.503, 1.194, 9.984], [8.072, 7.434, 10.127], [3.354, 1.25, 6.842], [6.888, 8.104, 7.687], [7.999, 5.706, 12.221], [7.098, 3.296, 6.07], [4.581, 2.198, 6.331], [8.854, 0.055, 7.497], [3.748, 7.107, 14.476], [4.681, 0.613, 13.184], [1.863, 7.658, 7.788], [8.918, 8.072, 12.753], [4.872, 8.792, 12.744], [7.566, -0.032, 14.731], [8.114, 7.74, 5.418], [8.863, 1.228, 23.311], [6.883, 7.975, 16.272], [-0.036, 6.438, 18.553], [6.054, 1.226, 23.361], [8.864, 4.73, 23.309], [-0.104, 9.802, 18.164], [1.124, 2.977, 21.55], [3.619, 8.227, 23.312], [8.015, 8.257, 19.711], [3.683, 2.766, 17.846], [8.67, 6.49, 19.249], [10.158, 9.975, 22.938], [3.8, 1.642, 15.414], [0.826, 6.017, 16.933], [3.614, 1.233, 23.307], [0.934, 7.982, 15.724], [7.491, 1.228, 21.838], [7.621, 1.109, 19.808], [3.655, 6.476, 21.352], [8.754, 4.016, 17.397], [8.87, 8.229, 23.312], [4.838, 0.133, 18.05], [2.892, 9.777, 14.598], [3.611, 4.73, 23.313], [6.053, 4.726, 23.362], [3.649, 2.984, 21.352], [5.119, 1.838, 16.883], [4.908, 6.477, 22.938], [3.009, 8.338, 15.902], [2.243, 4.728, 21.836], [8.416, 2.848, 19.171], [6.7, 4.645, 17.315], [3.698, 6.541, 19.148], [6.374, 2.978, 21.548], [10.161, 6.477, 22.934], [8.907, 0.848, 14.454], [6.548, 0.64, 15.721], [5.206, 5.662, 18.182], [4.835, 8.48, 18.943], [8.9, 2.976, 21.354], [9.362, 4.836, 13.969], [2.116, 3.06, 18.897], [7.491, 4.728, 21.838], [3.272, 9.913, 19.272], [8.903, 9.976, 21.354], [0.804, 4.728, 23.359], [7.685, 4.77, 19.649], [8.548, 10.113, 18.905], [0.804, 1.226, 23.365], [6.06, 8.229, 23.364], [6.377, 9.976, 21.546], [4.903, 2.978, 22.936], [2.65, 6.741, 17.305], [1.147, 4.054, 17.009], [6.379, 6.479, 21.551], [4.911, 9.976, 22.936], [1.127, 9.978, 21.55], [3.654, 9.974, 21.355], [0.956, 1.024, 16.764], [8.904, 6.479, 21.352], [2.336, 1.168, 19.697], [2.246, 8.228, 21.838], [2.24, 1.228, 21.839], [7.653, 6.585, 17.406], [2.5, 4.886, 19.626], [1.13, 6.479, 21.544], [0.447, 6.322, 13.454], [10.154, 2.976, 22.938], [4.987, 8.644, 16.584], [7.496, 8.228, 21.839], [0.811, 8.226, 23.361], [2.454, 8.157, 19.755], [5.457, 10.009, 13.087], [10.185, 2.55, 16.941], [8.732, 1.33, 17.644], [8.488, 2.732, 13.02], [6.907, 9.383, 17.769], [0.946, -0.154, 17.467], [6.478, 2.877, 18.118], [2.784, 4.942, 10.938], [9.073, 2.125, 14.142], [1.435, 9.953, 11.5], [2.373, 5.108, 12.203], [9.695, 6.122, 15.493], [-0.524, 7.88, 14.447], [2.233, 1.856, 10.75], [6.386, 4.128, 14.625], [2.204, 9.68, 17.473], [8.393, 9.052, 15.295], [5.428, 9.313, 17.916], [7.587, 4.717, 14.928], [0.003, 2.757, 18.985], [6.81, 10.041, 13.357]]}, "run_times": ["melt and quench of 2 cells with the learned potential PET-MAD, 64 runs (165 atoms): 3,891 to 7,274 s each on 4 vCPUs (AMD EPYC).", "r²SCAN relaxation, 127 runs (165 atoms): 132 to 909 s each on 16 vCPUs (AMD EPYC, Intel Xeon).", "HSE06 single point, 4 runs (165 atoms): 714 to 772 s each on 16 vCPUs (Intel Xeon)."]}